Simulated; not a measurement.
{"formula": "Y2Ni3CuSi4", "space_group": "P-4m2", "property": "relaxed structure and formation energy", "method": {"name": "r²SCAN", "program": "dft", "known_error": "On alloys and other crystals with few anions or none in our tests, it missed measured formation enthalpies by 0.05 eV per atom and volumes by 1.5% on average. Its competing phases and elements may have used any of our builds. Put on one zero, their energies agreed within 0.13 meV per atom in nine of ten, but about one magnetic run in fifty ended in another state."}, "notes": ["A learned potential took the relaxation's first steps, and DFT finished it. No distortion of lower symmetry was looked for, except any that an order of spins or orbitals brings, so the crystal may be unstable against one.", "The hull is built from a list of measured and predicted phases of these elements, in the same method. Most of those were relaxed by a learned potential and then loosely by DFT, which in a few left the potential's cell as it was.", "In our tests the cohesive energies of 22 transition metals missed by 0.4 eV per atom on average, and a compound carries its elements' errors in proportion.", "The states at the Fermi level are averaged over about 0.1 eV.", "A label such as Ni1 counts that element's sites, in the structure's order.", "The formation energy is relative to hcp Y (ferromagnetic in r²SCAN, unlike the real metal; the moments lower that metal by about 40 meV per Y atom), ferromagnetic fcc Ni, fcc Cu and diamond Si.", "Our list of phases has no other structure of this formula, so none was compared."], "values": {"formation_energy_eV_per_atom": -0.81, "energy_above_hull_meV_per_atom": 3, "cohesive_energy_eV_per_atom": 5.29, "band_gap_eV": 0.0, "states_at_fermi_level_per_eV_per_atom": 0.35, "unenhanced_sommerfeld_coefficient_mJ_per_K2_per_mol_of_atoms": 0.84, "density_g_per_cm3": 5.92, "volume_Å3_per_atom": 14.85, "magnetic_order": "none", "dimensions_of_bonding": 3, "is_polar": false, "nearest_neighbours_Å": {"Ni–Si": 2.3, "Cu–Si": 2.35, "Y–Si": 3.01}, "neighbours": {"Y": "8 Si (4 at 3.01 and 4 at 3.08 Å), 6 Ni (4 at 3.04 and 2 at 3.10 Å) and 2 Cu at 3.10 Å [1 more Si at 3.67 Å]", "Ni1": "4 Si at 2.35 Å, 4 Cu at 2.79 Å and 4 Y at 3.10 Å", "Ni2": "5 Si (4 at 2.30 and 1 at 2.31 Å) and 4 Y at 3.04 Å", "Cu": "4 Si at 2.35 Å, 4 Ni at 2.79 Å and 4 Y at 3.10 Å", "Si1 and Si2": "4 Ni at 2.30 Å, 4 Si at 2.79 Å and 4 Y at 3.08 Å", "Si3": "3 Ni (1 at 2.31 and 2 at 2.35 Å), 2 Cu at 2.35 Å and 4 Y at 3.01 Å"}, "shortest_distances_of_other_pairs_Å": {"Ni–Ni": 3.65, "Y–Y": 3.95, "Cu–Cu": 3.95}, "lowest_mixture_of_other_formulas": [{"formula": "YNi2Si2", "space_group": "I4/mmm", "share_of_atoms": 0.75, "formation_energy_eV_per_atom": -0.873, "structure_is_from": "the Materials Project"}, {"formula": "YCu2Si2", "space_group": "I4/mmm", "share_of_atoms": 0.25, "formation_energy_eV_per_atom": -0.632, "structure_is_from": "the Materials Project"}], "energy_above_that_mixture_meV_per_atom": 3}, "structure": {"cell": {"a": 3.951, "c": 9.516}, "sites": [["Y", "2g", 0, 0.5, 0.2517], ["Ni", "1a", 0, 0, 0], ["Ni", "2g", 0, 0.5, 0.6231], ["Cu", "1b", 0.5, 0.5, 0], ["Si", "1c", 0.5, 0.5, 0.5], ["Si", "1d", 0, 0, 0.5], ["Si", "2g", 0, 0.5, 0.8655]], "relaxed_in": "r²SCAN", "before_relaxation": {"source": "a calculated one from the Alexandria database", "space_group": "P-4m2", "cell": {"a": 3.973, "c": 9.589}, "sites": [["Y", "2g", 0, 0.5, 0.2522], ["Ni", "1a", 0, 0, 0], ["Ni", "2g", 0, 0.5, 0.6228], ["Cu", "1b", 0.5, 0.5, 0], ["Si", "1c", 0.5, 0.5, 0.5], ["Si", "1d", 0, 0, 0.5], ["Si", "2g", 0, 0.5, 0.8638]]}}, "notes_on_the_results": {"notes": ["No lower state came from starting with parallel or opposed spins."]}, "run_times": {"relaxation_and_ground_state": ["The learned potential PET-OMat, first guess at the structure, which DFT may not use (10 atoms): 7 s on 4 vCPUs (AMD EPYC).", "r²SCAN single point, 6 runs (10 atoms): from 13 s (256 k-points, light settings) to 24 s (588 k-points) on 4 vCPUs (AMD EPYC), summing to 2.0 min.", "r²SCAN single point, 3 runs (20 atoms, 128 k-points, spin-polarised, light settings): 14 to 21 s each on 16 vCPUs (AMD EPYC), summing to 52 s.", "r²SCAN relaxation (10 atoms, 256 k-points, 5 steps): 25 s on 4 vCPUs (AMD EPYC).", "r²SCAN single point with band energies (10 atoms, 294 k-points, bands at 160 k-points): 11 s on 16 vCPUs (AMD EPYC).", "Together these used 27 vCPU-minutes."]}}